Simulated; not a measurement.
{"formula": "LiGeF3", "space_group": "R-3", "property": "Bader charges", "method": {"name": "r²SCAN+rVV10, with Bader's analysis of the density", "program": "our DFT code", "known_error": "In our tests on over 100 crystals, our DFT code's and VASP's mean charges of an element differed by 0.01 e in the median, and by about 0.3 e at most, in perchlorates, where our DFT code's match a calculation with all the electrons."}, "notes": ["A Bader charge is not an oxidation state: in a salt it's usually smaller, and in an alloy it also counts how the atoms share the space.", "Our own script averages the atoms' charges, and gives any maximum of the density on a bond between two like atoms of a non-metal or metalloid to those atoms.", "The remaining notes are on the crystal's structure and ground state.", "The gap of a halide in r²SCAN+rVV10 is typically 25 to 35% too narrow, by our tests."], "values": {"mean_charges_e": {"Li": 0.92, "Ge": 1.47, "F": -0.8}, "mean_basin_volumes_Å3": {"Li": 2.8, "Ge": 21.4, "F": 14.1}}, "structure": {"cell": {"a": 4.804, "c": 20.384}, "sites": [["Li", "6c", 0, 0, 0.167], ["Ge", "6c", 0, 0, 0.3934], ["F", "18f", 0.0014, 0.3213, 0.5557]], "relaxed_in": "r²SCAN+rVV10", "starting_structure": "a calculated one from the Alexandria database"}, "ground_state": {"method": "r²SCAN+rVV10", "program": "our DFT code", "energy_above_hull_meV_per_atom": 66, "magnetic_order": "none"}, "run_times": {"this_property": ["Our DFT code, r²SCAN+rVV10 single point with Bader charges (10 atoms, 320 k-points): 15 s on 4 vCPUs (AMD EPYC)."]}}